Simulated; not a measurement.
{"formula": "Sr2Ru7O18", "space_group": "P-1", "property": "relaxed structure and formation energy", "method": {"name": "r²SCAN", "program": "dft", "known_error": "On oxides and halides in our tests, it missed measured formation enthalpies by 0.07 eV per atom and volumes by 1% on average. Its competing phases and elements may have used any of our builds. Put on one zero, their energies agreed within 0.13 meV per atom in nine of ten, but about one magnetic run in fifty ended in another state."}, "notes": ["A learned potential took the relaxation's first steps, and DFT finished it. No distortion of lower symmetry was looked for, except any that an order of spins or orbitals brings, so the crystal may be unstable against one.", "The hull is built from a list of measured and predicted phases of these elements, in the same method. Most of those were relaxed by a learned potential and then loosely by DFT, which in a few left the potential's cell as it was.", "In our tests the cohesive energies of 22 transition metals missed by 0.4 eV per atom on average, and a compound carries its elements' errors in proportion.", "A label such as Ru1 counts that element's sites, in the structure's order.", "The formation energy is relative to fcc Sr (ferromagnetic in r²SCAN, unlike the real metal; the moments lower that metal by about 8 meV per Sr atom), hcp Ru and O₂ molecules.", "Our list of phases has no other structure of this formula, so none was compared.", "Its gap is called direct or indirect in the zone of the magnetic cell, which is twice as large as the crystal's primitive cell and folds its bands.", "The calculation leaves out spin–orbit coupling, which is strong on Ru, and can change or remove the moments, and with them the order and any gap.", "r²SCAN can choose the wrong magnetic order, or give one to a crystal that really has none."], "caution": "Some of these results are doubtful; see the notes after them.", "structure": {"cell": {"a": 6.665, "b": 7.048, "c": 7.538, "alpha": 92.39, "beta": 95.24, "gamma": 115.94}, "sites": [["Sr", "2i", 0.3148, 0.6826, 0.1046], ["Ru", "1a", 0, 0, 0], ["Ru", "2i", 0.1702, 0.3813, 0.6955], ["Ru", "2i", 0.2056, 0.8781, 0.6891], ["Ru", "2i", 0.387, 0.2803, 0.3831], ["O", "2i", 0.0637, 0.2723, 0.916], ["O", "2i", 0.0911, 0.7616, 0.4537], ["O", "2i", 0.0917, 0.1295, 0.2508], ["O", "2i", 0.1043, 0.6058, 0.7832], ["O", "2i", 0.2831, 0.1682, 0.6099], ["O", "2i", 0.287, 0.0111, 0.9305], ["O", "2i", 0.32, 0.5159, 0.4769], ["O", "2i", 0.4835, 0.5509, 0.8109], ["O", "2i", 0.4969, 0.0838, 0.3238]], "relaxed_in": "r²SCAN", "before_relaxation": {"source": "a guess, made by putting other elements into another crystal's structure, and relaxing or resizing it with learned potentials", "space_group": "P-1", "cell": {"a": 6.631, "b": 7.052, "c": 7.505, "alpha": 93.05, "beta": 95.26, "gamma": 115.64}, "sites": [["Sr", "2i", 0.3213, 0.6874, 0.1037], ["Ru", "1a", 0, 0, 0], ["Ru", "2i", 0.1677, 0.3805, 0.699], ["Ru", "2i", 0.2035, 0.8814, 0.6879], ["Ru", "2i", 0.3889, 0.2778, 0.384], ["O", "2i", 0.0707, 0.2697, 0.9174], ["O", "2i", 0.0897, 0.7642, 0.4538], ["O", "2i", 0.0948, 0.129, 0.2503], ["O", "2i", 0.0996, 0.6056, 0.7815], ["O", "2i", 0.2842, 0.1691, 0.6116], ["O", "2i", 0.2868, 0.0114, 0.9352], ["O", "2i", 0.3193, 0.512, 0.4845], ["O", "2i", 0.4787, 0.5504, 0.8076], ["O", "2i", 0.4998, 0.0818, 0.3286]]}}, "values": {"formation_energy_eV_per_atom": -1.493, "energy_above_hull_meV_per_atom": 15, "cohesive_energy_eV_per_atom": 5.15, "band_gap_eV": 0.07, "gap_is_direct": false, "least_direct_gap_eV": 0.15, "density_g_per_cm3": 6.16, "volume_Å3_per_atom": 11.69, "magnetic_order": "antiferromagnetic", "kind_of_order_is_decided_in_this_method": false, "net_moment_μB_per_formula_unit": 0.0, "dimensions_of_bonding": 3, "is_polar": false, "nearest_neighbours_Å": {"Ru–O": 1.82, "Sr–O": 2.6}, "neighbours": {"Sr": "12 O at 2.60 to 3.28 Å [SrO₁₂ anticuboctahedron; 2 more O at 3.75 to 3.77 Å]", "Ru1, Ru2, Ru3 and Ru4": "6 O at 1.82 to 2.06 Å [RuO₆ octahedron, uneven bonds, angles 77 to 102°]", "O1 and O4": "2 Ru at 1.92 to 1.93 Å (124 to 129° apart) and 2 Sr at 2.60 to 2.87 Å", "O2": "2 Ru at 1.82 and 1.87 Å (143° apart) and 1 Sr at 3.28 Å", "O3": "3 Ru (1 at 1.93, 1 at 1.98 and 1 at 2.05 Å)", "O5 and O7": "3 Ru at 1.97 to 2.06 Å and 1 Sr at 3.03 to 3.09 Å", "O6 and O8": "2 Ru at 1.93 to 2.00 Å (100 to 104° apart) and 2 Sr at 2.61 to 2.87 Å", "O9": "2 Ru at 1.88 and 1.89 Å (131° apart) and 1 Sr at 2.91 Å"}, "shortest_distances_of_other_pairs_Å": {"Ru–Ru": 3.0, "Sr–Ru": 3.47, "Sr–Sr": 3.97}, "lowest_mixture_of_other_formulas": [{"formula": "SrRu2O6", "space_group": "P-31m", "share_of_atoms": 0.667, "formation_energy_eV_per_atom": -1.666, "structure_is_from": "the Materials Project"}, {"formula": "RuO2", "space_group": "P4_2/mnm", "share_of_atoms": 0.333, "formation_energy_eV_per_atom": -1.193, "structure_is_from": "the Materials Project"}], "energy_above_that_mixture_meV_per_atom": 15}, "notes_on_the_results": {"notes": ["Through its 12 O, Sr shares faces with 1 Sr and 3 Ru, edges with 2 Sr and 5 Ru, and corners with 7 Ru. Through its 6 O, each Ru shares faces with 0 to 2 Sr, edges with 1 to 2 Sr and 1 to 3 Ru, and corners with 1 to 4 Sr and 4 to 6 Ru (Ru–O–Ru 124 to 143°).", "The relaxed crystal is itself among the listed phases, one built by analogy with a form of Ba₂Ru₇O₁₈.", "The magnetic order is undecided, since the lowest states are too close to rank with confidence.", "Against the structure on which the magnetic orders were first compared, the lowest one's relaxation strains the crystal by up to 1.9% and shifts atoms by up to 0.10 Å.", "Without a U, the gap in r²SCAN of a compound with moments on an open d shell can be several times too narrow."]}, "run_times": {"relaxation_and_ground_state": ["The learned potential PET-MAD, first guess at the structure, which DFT may not use (27 atoms): 12 s on 4 vCPUs (AMD EPYC).", "r²SCAN single point, 19 runs (spin-polarised): from 74 s (27 atoms, 120 k-points, light settings) to 19 min (54 atoms, 60 k-points, light settings) on 16 vCPUs, summing to 2.5 h.", "r²SCAN single point, 2 runs (54 atoms, 60 k-points, spin-polarised, light settings): 13 to 15 min each on 32 vCPUs (AMD EPYC).", "r²SCAN relaxation, 5 runs (spin-polarised): from 1.8 min (27 atoms, 140 k-points, 8 steps) to 4.1 min (54 atoms, 72 k-points, 9 steps) on 16 vCPUs (AMD EPYC), summing to 15 min.", "r²SCAN single point, 35 runs: from 16 s (27 atoms, 120 k-points, light settings) to 4.3 min (54 atoms, 192 k-points, spin-polarised) on 16 vCPUs, summing to 31 min.", "r²SCAN single point, with its SCF unconverged, 2 runs (54 atoms, 60 k-points, spin-polarised, light settings): 9.4 to 14 min each on 16 vCPUs.", "r²SCAN relaxation, with its SCF unconverged, 2 runs (27 atoms, 140 k-points, spin-polarised): 4.3 to 8.7 min each on 16 vCPUs (AMD EPYC).", "r²SCAN relaxation, 2 runs (27 atoms, 140 k-points, spin-polarised): 6.5 min (2 steps) and 37 min (11 steps) on 32 vCPUs (AMD EPYC).", "r²SCAN relaxation, 2 runs (27 atoms, 140 k-points, spin-polarised): 8.1 min (2 steps) and 23 min (11 steps) on 16 vCPUs (AMD EPYC).", "r²SCAN single point with band energies, 3 runs (54 atoms, 192 k-points, spin-polarised): from 3.0 min (bands at 30 k-points) to 5.4 min (bands at 219 k-points) on 16 vCPUs (AMD EPYC), summing to 12 min.", "Together these used 112 vCPU-hours."]}}